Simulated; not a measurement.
{"formula": "Cr2N", "space_group": "P-31m", "property": "vacancy", "of": {"defect": "N vacancy", "site": ["N", "2d", "1/3", "2/3", 0.5], "charge": 0}, "method": {"name": "r²SCAN supercell, relaxed in a fixed cell", "program": "dft", "known_error": "In 25 pure metals the vacancy's energy was 0.3 eV from the measured one on average and up to 1.1 eV off; no alloy or metallic compound was checked, and of magnetic compounds only two oxides, whose O vacancies were 0.3 and 0.9 eV too high."}, "notes": ["It is in an antiferromagnetic supercell of 72 atoms that repeats every 9.7 Å.", "In the compound the chemical potential of N is at most its element's, and wherever it is lower, the vacancy costs less by as much.", "An element's sites are numbered in the order in which the structure lists them.", "The remaining notes are on the crystal's structure and ground state.", "A real form can lie above another if it is made at high pressure or temperature. DFT can also misrank two forms, as r²SCAN puts rutile above anatase, and hcp Co above bcc.", "r²SCAN can give a metal moments that are too large, or that the real one lacks, and can choose the wrong order.", "r²SCAN puts the magnetic metals Cr, Fe and Co too low in energy beside many of their compounds, so this crystal's energy above the hull may be too high."], "caution": "The crystal's structure or ground state is in some doubt; see the notes after the results.", "values": {"formation_energy_with_its_atom_put_in_its_element_eV": 1.71, "the_same_with_no_atom_moved_eV": 1.78, "element_as": "N₂ molecules", "change_of_net_moment_muB": 1.3}, "structure": {"cell": {"a": 4.852, "c": 4.534}, "sites": [["Cr", "6k", 0.3353, 0, 0.2454], ["N", "1a", 0, 0, 0], ["N", "2d", "1/3", "2/3", 0.5]], "relaxed_in": "r²SCAN", "starting_structure": "a measured one from the Crystallography Open Database"}, "ground_state": {"method": "r²SCAN", "program": "dft", "energy_above_hull_meV_per_atom": 138, "magnetic_order": "antiferromagnetic"}, "notes_on_the_results": {"notes": ["Of the sites that DFT relaxed, the cheapest is N2.", "Relaxing moves the nearest atoms: 6 Cr by 0.01 Å inwards on average.", "A learned potential (PET-OMat) gave DFT its first guesses, and found no other low minimum by pushing the atoms around this vacancy. Also relaxed: N1, 0.07 eV higher (its largest move is Cr's 0.07 Å).", "The remaining notes are on the crystal's structure and ground state.", "Another structure of this formula, one built by analogy with a form of Mn₂N, in space group Pbcn, lies 11 meV per atom below the crystal.", "In its magnetic order, a distortion strains the crystal by up to 1.1% and shifts atoms by up to 0.08 Å, which is averaged out in the structure that is given."]}, "run_times": {"this_property": ["The learned potential PET-OMat, relaxations of a supercell with a vacancy (71 atoms, 2 defect positions): 52 s on 16 vCPUs (AMD EPYC).", "r²SCAN relaxation in a fixed cell, 3 runs (3×3×3 k-mesh, spin-polarised): from 87 s (71 atoms, 6 steps) to 2.5 min (71 atoms, 5 steps) on 16 vCPUs (AMD EPYC), summing to 6.2 min.", "r²SCAN single point, 5 runs (spin-polarised): from 5 s (18 atoms, 108 k-points) to 3.9 min (71 atoms, 192 k-points) on 16 vCPUs (AMD EPYC), summing to 7.1 min.", "r²SCAN single point (71 atoms, 192 k-points, spin-polarised): 4.7 min on 32 vCPUs (AMD EPYC).", "Together these used 6.3 vCPU-hours.", "Its runs, timed or not, include those on the perfect crystal, but not any shared ones behind its element's energy."]}}